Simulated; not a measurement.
{"formula": "CsGdHgSe3", "space_group": "Cmcm", "property": "relaxed structure and ground state", "method": {"name": "PBEsol", "program": "VASP 6.6.1", "in_general": "The crystal is relaxed with density functional theory in VASP, a plane-wave PAW code, using PBEsol, a GGA functional, with spin. DFT starts from a learned potential's guess (PET-MAD or PET-OMat) where that lies near the starting structure, and from the starting structure too where the guess goes far. A few collinear magnetic orders are tried wherever a moment survives, and the relaxation keeps the starting symmetry unless such an order lowers it. All this is at 0 K, for perfectly ordered crystals, without zero-point energy, spin–orbit coupling, a Hubbard U or long-range dispersion forces. VASP gives the energies, forces and stresses, and our own optimiser moves the atoms and the cell, with the stress corrected for the finite cutoff."}, "values": {"volume_Å3_per_atom": 30.83, "density_g_per_cm3": 6.53, "formation_energy_eV_per_atom": -1.264, "band_gap_eV": 1.35, "least_direct_gap_eV": 1.36, "magnetic_order": "antiferromagnetic", "net_spin_moment_μB_per_formula_unit": 0.0, "largest_atomic_spin_moment_μB": 6.88}, "structure": {"cell": {"a": 4.251, "b": 15.845, "c": 10.986}, "sites": [["Cs", "4c", 0, 0.2542, 0.25], ["Gd", "4a", 0, 0, 0], ["Hg", "4c", 0, 0.5432, 0.25], ["Se", "4c", 0, 0.9366, 0.25], ["Se", "8f", 0, 0.3783, 0.5428]], "relaxed_in": "PBEsol", "starting_structure": "a measured one from the Crystallography Open Database", "before_relaxation": {"space_group": "Cmcm", "cell": {"a": 4.276, "b": 15.877, "c": 11.114}, "sites": [["Cs", "4c", 0, 0.2566, 0.25], ["Gd", "4a", 0, 0, 0], ["Hg", "4c", 0, 0.546, 0.25], ["Se", "4c", 0, 0.9392, 0.25], ["Se", "8f", 0, 0.3772, 0.544]]}}, "measured": ["Measured at 153 K: a = 4.276 Å, b = 15.877 Å and c = 11.114 Å (Mitchell et al., Inorganic Chemistry, 2003; COD 4313801). The relaxed volume is 1.9% smaller. In the measured cell, the relaxed fractional coordinates put every atom within 0.05 Å of its measured place."], "notes_on_the_results": {"notes": ["Relaxed CsGdHgSe₃: space group Cmcm, 12 atoms in the primitive cell, 30.83 Å³ per atom, 6.53 g/cm³", "Neighbours: Cs has 8 Se (2 at 3.59, 4 at 3.76 and 2 at 3.77 Å). Gd has 6 Se (4 at 2.91 and 2 at 2.92 Å) [GdSe₆ octahedron, angles 86 to 94°]. Hg has 4 Se (2 at 2.59 and 2 at 2.72 Å) [HgSe₄ tetrahedron, angles 103 to 123°]. Se1 has 2 Hg at 2.72 Å, 2 Gd at 2.92 Å and 2 Cs at 3.59 Å. Se2 has 1 Hg at 2.59 Å, 2 Gd at 2.91 Å and 3 Cs (2 at 3.76 and 1 at 3.77 Å). The shortest Gd–Hg distance is 3.54 Å and Cs–Hg 3.96 Å.", "Formation energy: −1.264 eV per atom, from bcc Cs (space group Im-3m), hcp Gd (space group P6_3/mmc, antiferromagnetic in PBEsol, unlike the real metal), solid Hg (space group R-3m) and trigonal Se (space group P3_121).", "Magnetism: antiferromagnetic, with no net moment. Spins are opposed in all of the Gd–Gd pairs at 4.25 Å and in all at 5.49 Å. The spins form alternating (112) layers, 3.3 Å apart. The moments within atomic spheres, whose radii are about 0.4 of each atom's shortest bond and so grow with it, are Gd ±6.88 μB.", "This is the lowest state found from nine collinear starts. On the structure relaxed from parallel spins, rougher runs with fewer k-points give the states these energies in meV per Gd, by the share of Gd–Gd pairs that are opposed: this order (all at 4.25 Å, all at 5.49 Å and half at 8.20 Å), −5.6; all at 4.25 Å, half at 5.49 Å and half at 8.20 Å, −4.7; all at 4.25 Å, none at 5.49 Å and half at 8.20 Å, −3.8; none at 4.25 Å, all at 5.49 Å and all at 8.20 Å, −2.1; parallel, 0. With the full k-points, and relaxed only where that promised a gain, this state lies 4.8 meV per Gd below parallel spins. Relaxing this order promised next to no gain, so its structure is the one to which the parallel start relaxed. The list leaves out further states, from −2.1 up.", "Band gap (PBEsol): 1.35 eV, indirect. The least direct gap is 1.36 eV. That is in the zone of the magnetic cell, which is twice as large as the crystal's primitive cell and folds its bands."]}, "run_times": {"this_calculation": ["VASP, PBEsol single point, 8 runs (12 atoms, spin-polarised): from 69 s (20 k-points, light settings) to 5.3 min (80 k-points) on 16 vCPUs, summing to 20 min.", "VASP, PBEsol single point, 8 runs (24 atoms, spin-polarised): from 2.2 min (12 k-points, light settings) to 13 min (40 k-points) on 32 vCPUs, summing to 52 min.", "The learned potential PET-OMat, finite-difference Hessian to precondition DFT's relaxation (12 atoms): 14 s on 4 vCPUs (AMD EPYC).", "VASP, PBEsol relaxation (12 atoms, 20 k-points, spin-polarised, 4 steps): 8.1 min on 16 vCPUs (AMD EPYC).", "VASP, PBEsol single point with band energies (24 atoms, 40 k-points, bands at 75 k-points, spin-polarised): 30 min on 32 vCPUs (AMD EPYC).", "Together these used 51 vCPU-hours."]}}